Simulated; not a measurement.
{"formula": "Sr4SbAsO", "space_group": "I4mm", "property": "point defect", "of": {"defect": "Li on Sr's site", "site": ["Sr", "4b", 0, 0.5, 0.1608]}, "method": {"name": "HSE06 supercell at one k-point, with the atoms held where r²SCAN+rVV10 left them after a search in PBEsol, and corrected for its size", "program": "VASP 6.6.1, with our DFT code for the band gap and the permittivities, and pydefect 0.10.1 for the correction", "known_error": "Only two deep acceptors' levels were checked, which were 0.06 and 0.13 eV deeper than measured; it binds localised holes less deeply than our study in r²SCAN, by up to 2 eV in the widest gaps."}, "notes": ["Charges from +1 to −1 were calculated, in a supercell of 56 atoms whose images lie 9.7 Å apart. There, at one mean-value k-point, away from Γ, VASP relaxed 13 defect structures with PBEsol, and then, with r²SCAN+rVV10, the best at each charge that the defect held. A relaxation stops, often at its first step in the second functional, once it is predicted to gain under 4 meV more in the first or 8 meV in the second, and that gain is counted. One that runs out of steps may have up to 50 meV left. The size correction (after Kumagai and Oba) uses a static permittivity of 14 to 21 by axis. Of three sites it is on the one that is lowest at a charge of −1, by 0.47 and 0.53 eV in PBEsol. Its other charges were started only there, and on another site its levels may differ.", "Only the nearest neighbours are listed, so longer bonds may be left out.", "A shallow level's depth isn't the hybrid's own, since the model takes its mass and permittivity from the study in r²SCAN.", "The remaining notes are on the crystal's structure and ground state.", "The gap in r²SCAN+rVV10 is typically 20 to 30% too narrow, by our tests.", "With spin–orbit coupling a gap in r²SCAN+rVV10 is usually too narrow, so it needn't be nearer the real one than the gap without."], "values": {"host_band_gap_eV": 1.74, "stable_charges": [0, -1], "further_charges_may_be_stable": true, "transition_levels": [{"charges": "0/-1", "above_valence_band_eV": 0.02, "below_conduction_band_eV": 1.72, "kind": "shallow acceptor"}]}, "structure": {"cell": {"a": 4.871, "c": 17.063}, "sites": [["Sr", "2a", 0, 0, 0], ["Sr", "2a", 0, 0, 0.3498], ["Sr", "4b", 0, 0.5, 0.1608], ["Sb", "2a", 0, 0, 0.8039], ["As", "2a", 0, 0, 0.5317], ["O", "2a", 0, 0, 0.1465]], "relaxed_in": "r²SCAN+rVV10", "starting_structure": "a calculated one, made by putting other elements into a structure from the Materials Project or the Crystallography Open Database and relaxing it with the learned potential PET-OMat"}, "ground_state": {"method": "r²SCAN+rVV10", "program": "our DFT code", "energy_above_hull_meV_per_atom": 0, "magnetic_order": "none"}, "notes_on_the_results": {"notes": ["VASP then ran HSE06 on three of the defect's structures and on the perfect cell, with the atoms held. Those are the states that were stable in r²SCAN or might become so, and the hybrid hasn't tested any other charge. The valence-band top is the perfect cell's highest level, moved by r²SCAN's step from its k-point to the true top, and the gap of 1.7 eV is HSE06's by our DFT code. These values leave out spin–orbit coupling, which narrows the ground state's gap by 0.13 eV.", "As the Fermi level rises through the gap, the defect's charge goes from 0 to −1. (0/−1) is shallow: no deeper state of its hole was found, and a hydrogen-like model with a calculated band mass of 0.59 free-electron masses binds it by roughly 0.024 eV. No positive state was found to be stable in the gap (but no starting structure put a second hole into the first one's distortion).", "Counting from the valence-band top, the study from r²SCAN+rVV10's energies, in the same gap, has (0/−1) at 0.15 eV. That study's energy at a charge of 0 isn't plain r²SCAN's, whose self-interaction tends to spread a carrier. The trapped hole's energy is taken from its orbital, as calculated in the same structure without that carrier.", "At a charge of −1, it has 1 O at 1.97 Å, 2 As at 3.27 Å and 2 Sb at 3.55 Å, where Sr had 2 O at 2.45 Å, 2 As at 3.28 Å and 2 Sb at 3.45 Å (of which 1 O is now 2.83 Å away), and lies 0.3 Å off the site.", "These further numbers aren't settled. Another state at a charge of 0 isn't counted, since a carrier has a wide orbital, which in so small a cell gains too much by exchange with itself. If it is counted, then by HSE06's own states, at 0 and −1, (0/−1) lies 0.05 eV inside the valence band. The energy of so spread a hole depends on the cell. At its one k-point, the perfect crystal's highest filled level lies 0.24 eV below the valence-band top, and the hole gains up to 0.08 eV by exchange with itself."]}, "run_times": {"this_property": ["Our DFT code, r²SCAN single point, 2 runs (7 atoms): 9 s (75 k-points) and 14 s (243 k-points) on 4 vCPUs (AMD EPYC).", "Our DFT code, r²SCAN single point with band energies, 6 runs (7 atoms, 75 k-points): from 7 s (bands at 6 k-points) to 19 s (bands at 50 k-points) on 4 vCPUs (AMD EPYC), summing to 62 s.", "Our DFT code, HSE06 single point (7 atoms, 72 k-points): 33 s on 16 vCPUs (AMD EPYC).", "Our DFT code, r²SCAN single point with band energies (7 atoms, 147 k-points, bands at 4 k-points): 13 s on 4 vCPUs (Intel Xeon).", "Our DFT code, r²SCAN DFPT Γ-point phonons, permittivity and Born charges with their ground state (7 atoms, 72 k-points, 576-point k-mesh for the density and further k-points of its own for the field's response): 1.9 min on 16 vCPUs (Intel Xeon).", "pydefect, finite-size charge corrections, 19 runs: 2 to 3 s each on 4 vCPUs, summing to 44 s.", "Its runs, timed or not, include those on the perfect crystal, and the semilocal search for the defect's structures."]}}